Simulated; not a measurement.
{"property": "energy of a planar fault", "host": "Al3Sc", "host_structure": "L1₂", "fault": "superlattice extrinsic stacking fault on (1 1 1), with a shift of 1/3[-1 -1 2] on each of two neighbouring planes", "series": ["The superlattice extrinsic stacking fault on (1 1 1), with a shift of 1/3[-1 -1 2] on each of two neighbouring planes in L1₂ crystals", "Planar faults in L1₂ Al3Sc"], "definition": "The energy is the excess over the perfect crystal, for each unit of the fault's area.", "method": "r²SCAN, with plane waves and PAW, in a periodic cell of 40 atoms with no vacuum, and one fault in its 24 Å. The learned potential PET-MAD relaxed 4 shaken starts, and 4 in cells doubled in the plane. r²SCAN relaxed the ideal structure, the potential's lowest and a shake of the best, with the atoms and the cell's third vector free. No atom was added or removed. The plane waves faded out smoothly about a cutoff of 330 eV, with Gaussian smearing of 0.2 eV, and energies are taken to zero width. It was relaxed on 7×7×2 k-points, and its energy is on 14×14×4. The DFT code's search for lower electronic states ran on each final structure, on the coarser mesh, and included magnetic ones. PBEsol, RPBE and LDA repeated it as single points on r²SCAN's structures, at 300, 300 and 300 eV. The structures were scaled by 0.996 for PBEsol, 1.013 for RPBE and 0.987 for LDA, which brings the pure host to that functional's own volume. There is no spin–orbit coupling, and no vibration or temperature. Neighbours are listed out to 3.53 Å, or to 1.22 times the nearest one's distance if that is more.", "known_errors": "This method missed its check against measurements. On 15 faults in eight ordered metals the median error was 41% (57 mJ/m²), 13 were too high, seven of them twofold or more, and only 52 of 75 pairs were in the right order. Cells half as long again moved 14 faults' energies by 1.2 mJ/m² (0.5%) on average, and at most by 9 (2.5%). A search with about three times the starts changed none of 19 boundaries drawn at random. A metal's expansion is an estimate, corrected by the finer mesh's stress and a guessed stiffness, and can differ by 0.05 Å from its relaxed structure's.", "fault_energy_mJ_per_m2": {"r2SCAN": 141, "PBEsol": 157, "RPBE": 128, "LDA": 176}, "agreement": "The methods agree on the sign. They span 48, or 32% of their mean size.", "at_the_fault_r2SCAN": {"energy_for_each_cell_of_the_plane_meV": 255.4, "area_of_that_cell_ang2": 28.93, "on_the_coarser_mesh_mJ_per_m2": 145, "expansion_along_the_normal_ang": -0.1, "nearest_inequivalent_atoms": [{"element": "Al", "height_ang": -4.69, "neighbours_ang": "2 Al at 2.856, 1 Sc at 2.879, 6 Al at 2.889, 3 Sc at 2.889", "bader_charge_e": -0.38}, {"element": "Sc", "height_ang": -4.68, "neighbours_ang": "9 Al at 2.891, 3 Al at 2.919", "bader_charge_e": 1.26}, {"element": "Al", "height_ang": -2.34, "neighbours_ang": "2 Al at 2.753, 4 Al at 2.855, 2 Sc at 2.891, 2 Sc at 2.921, 2 Al at 3.027", "bader_charge_e": -0.51}, {"element": "Sc", "height_ang": -2.33, "neighbours_ang": "3 Al at 2.867, 9 Al at 2.890", "bader_charge_e": 1.27}, {"element": "Al", "height_ang": 0.0, "neighbours_ang": "4 Al at 2.854, 2 Sc at 2.867, 4 Al at 2.890, 2 Sc at 2.890", "bader_charge_e": -0.33}, {"element": "Sc", "height_ang": 0.0, "neighbours_ang": "6 Al at 2.890, 6 Al at 2.923", "bader_charge_e": 1.26}]}, "starts_on_the_coarser_mesh_r2SCAN": [{"start": "the ideal structure", "atoms": 40, "energy_mJ_per_m2": 145, "sideways_move_from_the_ideal_ang": 0.0, "ended": "as the one given"}, {"start": "the potential's lowest", "atoms": 40, "energy_mJ_per_m2": 145, "sideways_move_from_the_ideal_ang": 0.0}, {"start": "a shake of the best", "atoms": 40, "energy_mJ_per_m2": 145, "sideways_move_from_the_ideal_ang": 0.0}], "perfect_crystal_r2SCAN": {"space_group": "Pm-3m (221)", "unstrained_cell_to_which_the_indices_refer": {"a_ang": 4.087, "b_ang": 4.087, "c_ang": 4.087, "alpha": 90.0, "beta": 90.0, "gamma": 90.0}, "bulk_modulus_at_fixed_shape_and_sites_GPa": 94, "atoms": [{"element": "Al", "neighbours_ang": "8 Al at 2.890, 4 Sc at 2.890", "bader_charge_e": -0.42}, {"element": "Sc", "neighbours_ang": "12 Al at 2.890", "bader_charge_e": 1.26}]}, "structure_r2SCAN": {"space_group": "P-3m1 (164)", "cell_ang": [[5.779, 0.0, 0.0], [2.89, 5.005, 0.0], [0.0, 0.0, 23.538]], "atoms_ang": ["Al 4.335 4.171 1.214", "Al 5.779 1.668 1.214", "Al 7.224 4.171 1.214", "Sc 2.890 1.668 1.211", "Al 4.334 0.834 3.576", "Al 2.890 3.336 3.576", "Al 1.445 0.834 3.576", "Sc 5.779 3.337 3.585", "Al 1.444 2.503 5.932", "Al 2.890 -0.001 5.932", "Al 4.336 2.503 5.932", "Sc 0.000 0.000 5.940", "Al 4.403 4.131 8.278", "Al 5.779 1.748 8.278", "Al 7.156 4.131 8.278", "Sc 2.890 1.668 8.289", "Al 1.445 2.503 10.620", "Al 2.890 0.000 10.620", "Al 4.335 2.503 10.620", "Sc 0.000 0.000 10.620", "Al 4.266 0.874 12.963", "Al 2.890 3.258 12.963", "Al 1.513 0.874 12.963", "Sc 5.779 3.337 12.952", "Al 1.446 2.502 15.309", "Al 2.890 0.001 15.309", "Al 4.334 2.502 15.309", "Sc 0.000 0.000 15.301", "Al 4.335 4.171 17.665", "Al 5.779 1.669 17.665", "Al 7.224 4.171 17.665", "Sc 2.890 1.668 17.656", "Al 4.335 0.834 20.027", "Al 2.890 3.337 20.027", "Al 1.445 0.834 20.027", "Sc 5.779 3.337 20.030", "Al 1.445 2.503 22.389", "Al 2.890 0.000 22.389", "Al 4.335 2.503 22.389", "Sc 0.000 0.000 22.389"]}, "run_times": ["r²SCAN relaxation of the perfect crystal, in the DFT code (4 atoms): 14 s on 8 vCPUs (AMD EPYC).", "a search of a boundary's structures on the learned potential PET-MAD (40 atoms): 46 s on 16 vCPUs (AMD EPYC).", "r²SCAN relaxation of a fault, with single points of it and of the perfect crystal, in the DFT code (40 atoms): 231 s on 16 vCPUs (AMD EPYC).", "PBEsol search for the perfect crystal's volume, in the DFT code (4 atoms): 5 s on 8 vCPUs (AMD EPYC).", "PBEsol single points on r²SCAN's structures, in the DFT code (40 atoms): 72 s on 16 vCPUs (AMD EPYC).", "RPBE search for the perfect crystal's volume, in the DFT code (4 atoms): 6 s on 8 vCPUs (AMD EPYC).", "RPBE single points on r²SCAN's structures, in the DFT code (40 atoms): 49 s on 16 vCPUs (AMD EPYC).", "LDA search for the perfect crystal's volume, in the DFT code (4 atoms): 5 s on 8 vCPUs (AMD EPYC).", "LDA single points on r²SCAN's structures, in the DFT code (40 atoms): 45 s on 16 vCPUs (AMD EPYC)."]}